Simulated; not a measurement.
{"formula": "Cs2NaFeCl6", "space_group": "Fm-3m", "property": "formation and cohesive energy", "units": {"formation energy": "eV per atom", "cohesive energy": "eV per atom"}, "notes": ["The measured volume is a single paper's, mostly at room temperature, and other papers' can differ from it by 1 or 2%.", "These energies are for 0 K, without zero-point motion, and without spin–orbit coupling unless their method names it.", "The starting structure is a measured one from the Crystallography Open Database, with 10 atoms in the primitive cell.", "The ground states with a U are in r²SCAN+U+rVV10 (U = 2.5 eV on Fe) and PBE+U (U = 3.5 eV on Fe).", "Each ground state has the lowest of a few collinear magnetic orders, which needn't be the real crystal's.", "A method without structure_from relaxed the crystal itself. Its time sums all of its runs on this crystal, with any search of magnetic orders. A method with structure_from starts from that ground state, whose runs its time leaves out, and so does one with relaxed_again_from, which then relaxes the crystal by its own method. Runs on elements and free atoms, which many crystals share, are mostly left out too. Machines differ, so like runs' times can differ severalfold. K-points are counted before symmetry."], "calculated": {"the local density approximation": [{"method": "LDA", "program": "our DFT code", "notes": ["Its PAW files were made for PBE, and in tests two programs' LDA formation energies typically differed by 0.01 eV per atom, and by 0.02 in oxides."], "values": {"formation energy": -1.663}, "volume_above_measured_percent": -9.1, "magnetic_order": "antiferromagnetic", "vCPU_hours": 0.26, "longest_run": "Our DFT code, LDA single point (20 atoms, 108 k-points, spin-polarised): 23 s on 4 vCPUs (AMD EPYC)"}], "GGAs": [{"method": "BLYP", "program": "our DFT code", "values": {"formation energy": -1.574}, "volume_above_measured_percent": 11.7, "magnetic_order": "antiferromagnetic", "vCPU_hours": 0.27, "longest_run": "Our DFT code, BLYP single point (20 atoms, 64 k-points, spin-polarised): 30 s on 4 vCPUs (Intel Xeon)"}, {"method": "PBE", "program": "VASP 6.6.1", "values": {"formation energy": -1.532}, "volume_above_measured_percent": 5.4, "magnetic_order": "antiferromagnetic"}, {"method": "PBE", "program": "our DFT code", "values": {"formation energy": -1.54}, "volume_above_measured_percent": 5.4, "magnetic_order": "antiferromagnetic", "vCPU_hours": 0.25, "longest_run": "Our DFT code, PBE single point (20 atoms, 64 k-points, spin-polarised): 29 s on 4 vCPUs (AMD EPYC)"}, {"method": "PBEsol", "program": "our DFT code", "values": {"formation energy": -1.552}, "volume_above_measured_percent": -2.3, "magnetic_order": "antiferromagnetic", "vCPU_hours": 0.22, "longest_run": "Our DFT code, PBEsol single point (20 atoms, 108 k-points, spin-polarised): 26 s on 4 vCPUs (AMD EPYC)", "notes_on_the_results": {"notes": ["Its formation energy is from bcc Cs (space group Im-3m), bcc Na (space group Im-3m), hcp Fe (space group P6_3/mmc, antiferromagnetic in PBEsol, unlike the real metal; PBEsol puts this form 37 meV per atom lower than bcc Fe) and Cl₂ molecules."]}}, {"method": "PBEsol", "program": "VASP 6.6.1", "values": {"formation energy": -1.545}, "volume_above_measured_percent": -2.2, "magnetic_order": "antiferromagnetic", "notes_on_the_results": {"notes": ["Its formation energy is from bcc Cs (space group Im-3m), bcc Na (space group Im-3m), hcp Fe (space group P6_3/mmc, antiferromagnetic in PBEsol, unlike the real metal; PBEsol puts this form 36 meV per atom lower than bcc Fe) and Cl₂ molecules."]}}, {"method": "revPBE", "program": "our DFT code", "values": {"formation energy": -1.467}, "volume_above_measured_percent": 13.9, "magnetic_order": "antiferromagnetic", "vCPU_hours": 0.23, "longest_run": "Our DFT code, revPBE single point (20 atoms, 64 k-points, spin-polarised): 30 s on 4 vCPUs (AMD EPYC)"}, {"method": "RPBE", "program": "our DFT code", "values": {"formation energy": -1.482}, "volume_above_measured_percent": 15.7, "magnetic_order": "antiferromagnetic", "vCPU_hours": 0.28, "longest_run": "Our DFT code, RPBE single point (20 atoms, 64 k-points, spin-polarised): 30 s on 4 vCPUs (AMD EPYC)"}], "GGAs with dispersion forces": [{"method": "BEEF-vdW", "program": "VASP 6.6.1", "values": {"formation energy": -1.684}, "volume_above_measured_percent": 8.4, "magnetic_order": "ferromagnetic, undecided"}, {"method": "optB88-vdW", "program": "VASP 6.6.1", "values": {"formation energy": -1.784}, "volume_above_measured_percent": -0.8, "magnetic_order": "antiferromagnetic"}, {"method": "PBE+D3", "program": "our DFT code", "values": {"formation energy": -1.66}, "volume_above_measured_percent": 0.1, "magnetic_order": "antiferromagnetic", "vCPU_hours": 0.28, "longest_run": "Our DFT code, PBE+D3 single point (20 atoms, 32 k-points, spin-polarised, light settings): 26 s on 4 vCPUs (Intel Xeon)"}, {"method": "rev-vdW-DF2", "program": "VASP 6.6.1", "values": {"formation energy": -1.691}, "volume_above_measured_percent": -1.1, "magnetic_order": "antiferromagnetic"}, {"method": "revPBE+D3", "program": "our DFT code", "values": {"formation energy": -1.676}, "volume_above_measured_percent": 2.8, "magnetic_order": "antiferromagnetic", "vCPU_hours": 0.22, "longest_run": "Our DFT code, revPBE+D3 single point (20 atoms, 64 k-points, spin-polarised): 26 s on 4 vCPUs (AMD EPYC)"}, {"method": "rVV10", "program": "VASP 6.6.1", "values": {"formation energy": -1.725}, "volume_above_measured_percent": -0.9, "magnetic_order": "antiferromagnetic"}, {"method": "vdW-DF-cx", "program": "VASP 6.6.1", "values": {"formation energy": -1.684}, "volume_above_measured_percent": -1.2, "magnetic_order": "antiferromagnetic"}, {"method": "vdW-DF2", "program": "VASP 6.6.1", "values": {"formation energy": -1.808}, "volume_above_measured_percent": 6.2, "magnetic_order": "antiferromagnetic"}, {"method": "vdW-DF3-opt2", "program": "VASP 6.6.1", "values": {"formation energy": -1.713}, "volume_above_measured_percent": -2.4, "magnetic_order": "antiferromagnetic"}], "meta-GGAs": [{"method": "LAK", "program": "VASP 6.6.1", "values": {"formation energy": -1.973}, "volume_above_measured_percent": -0.4, "magnetic_order": "ferromagnetic, undecided"}, {"method": "MS2", "program": "VASP 6.6.1", "values": {"formation energy": -1.661}, "volume_above_measured_percent": 0.5, "magnetic_order": "antiferromagnetic"}, {"method": "revTPSS", "program": "VASP 6.6.1", "notes": ["In our tests this functional took one or more elements, which it isn't run on, to energies that seem too low by over 0.1 eV per atom. A compound could do the same."], "values": {"formation energy": -1.555}, "volume_above_measured_percent": 2.4, "magnetic_order": "antiferromagnetic"}, {"method": "r²SCAN", "program": "our DFT code", "values": {"formation energy": -1.847, "cohesive energy": 3.34}, "volume_above_measured_percent": 0.7, "magnetic_order": "antiferromagnetic", "vCPU_hours": 0.35, "longest_run": "Our DFT code, r²SCAN single point (20 atoms, 108 k-points, spin-polarised): 19 s on 16 vCPUs (Intel Xeon)"}, {"method": "r²SCAN", "program": "VASP 6.6.1", "values": {"formation energy": -1.844, "cohesive energy": 3.32}, "volume_above_measured_percent": 0.3, "magnetic_order": "antiferromagnetic"}, {"method": "r²SCAN", "program": "ABINIT 10.8.3", "values": {"formation energy": -1.842}, "volume_above_measured_percent": 1.0, "magnetic_order": "antiferromagnetic"}, {"method": "r²SCAN+D3", "program": "our DFT code", "values": {"formation energy": -1.909}, "volume_above_measured_percent": -1.6, "magnetic_order": "antiferromagnetic", "vCPU_hours": 0.44, "longest_run": "Our DFT code, r²SCAN+D3 single point with band energies (20 atoms, 108 k-points, bands at 30 k-points, spin-polarised): 29 s on 16 vCPUs (Intel Xeon)"}, {"method": "r²SCAN+D4", "program": "our DFT code", "values": {"formation energy": -1.888}, "volume_above_measured_percent": -0.7, "magnetic_order": "antiferromagnetic", "vCPU_hours": 0.39, "longest_run": "Our DFT code, r²SCAN+D4 single point with band energies (20 atoms, 108 k-points, bands at 30 k-points, spin-polarised): 37 s on 16 vCPUs (AMD EPYC)"}, {"method": "r²SCAN+rVV10", "program": "our DFT code", "values": {"formation energy": -1.919, "cohesive energy": 3.47}, "volume_above_measured_percent": -2.5, "magnetic_order": "antiferromagnetic", "vCPU_hours": 0.4, "longest_run": "Our DFT code, r²SCAN+rVV10 single point (20 atoms, 16 k-points, spin-polarised, light settings): 27 s on 4 vCPUs (Intel Xeon)"}], "functionals with a Hubbard U": [{"method": "PBE+U", "program": "our DFT code", "is_fitted_to_such_measurements": true, "notes": ["The reference energies of O₂, F₂, Cl₂ and each metal with a U, and most values of U, were fitted to measured formation enthalpies, which may have included this crystal's."], "values": {"formation energy": -1.737}, "volume_above_measured_percent": 5.9, "magnetic_order": "antiferromagnetic", "vCPU_hours": 0.27, "longest_run": "Our DFT code, PBE+U single point (20 atoms, 64 k-points, spin-polarised): 31 s on 4 vCPUs (AMD EPYC)"}, {"method": "r²SCAN+U+rVV10", "program": "our DFT code", "is_fitted_to_such_measurements": true, "notes": ["The reference energies of O₂, F₂, Cl₂ and each metal with a U, and most values of U, were fitted to measured formation enthalpies, which may have included this crystal's."], "values": {"formation energy": -1.846}, "volume_above_measured_percent": -2.1, "magnetic_order": "antiferromagnetic", "vCPU_hours": 0.38, "longest_run": "Our DFT code, r²SCAN+U+rVV10 single point (20 atoms, 108 k-points, spin-polarised): 27 s on 16 vCPUs (AMD EPYC)"}], "hybrid functionals": [{"method": "B3LYP", "program": "our DFT code", "values": {"formation energy": -1.767}, "volume_above_measured_percent": 7.7, "magnetic_order": "antiferromagnetic", "vCPU_hours": 3.9, "longest_run": "Our DFT code, B3LYP relaxation (20 atoms, 16 k-points, spin-polarised, 5 steps): 4.8 min on 16 vCPUs (Intel Xeon)"}, {"method": "HSE06", "program": "our DFT code", "values": {"formation energy": -1.745}, "volume_above_measured_percent": 3.2, "magnetic_order": "antiferromagnetic", "vCPU_hours": 3.0, "longest_run": "Our DFT code, HSE06 single point (20 atoms, 16 k-points, spin-polarised): 3.4 min on 16 vCPUs (AMD EPYC)"}, {"method": "HSE06+D3", "program": "our DFT code", "values": {"formation energy": -1.9}, "volume_above_measured_percent": -2.9, "magnetic_order": "antiferromagnetic", "vCPU_hours": 3.0, "longest_run": "Our DFT code, HSE06+D3 single point (20 atoms, 16 k-points, spin-polarised): 5.0 min on 16 vCPUs (Intel Xeon)"}, {"method": "HSEsol", "program": "our DFT code", "values": {"formation energy": -1.768}, "volume_above_measured_percent": -2.5, "magnetic_order": "antiferromagnetic", "vCPU_hours": 7.5, "longest_run": "Our DFT code, HSEsol relaxation (20 atoms, 16 k-points, spin-polarised, 4 steps): 7.7 min on 16 vCPUs (AMD EPYC)"}, {"method": "PBE0", "program": "our DFT code", "values": {"formation energy": -1.755}, "volume_above_measured_percent": 2.9, "magnetic_order": "antiferromagnetic", "vCPU_hours": 3.6, "longest_run": "Our DFT code, PBE0 single point (20 atoms, 16 k-points, spin-polarised): 3.6 min on 16 vCPUs (AMD EPYC)"}, {"method": "r²SCAN0", "program": "our DFT code", "values": {"formation energy": -1.963}, "volume_above_measured_percent": 0.2, "magnetic_order": "antiferromagnetic", "vCPU_hours": 3.4, "longest_run": "Our DFT code, r²SCAN0 single point (20 atoms, 16 k-points, spin-polarised): 3.6 min on 16 vCPUs (AMD EPYC)"}, {"method": "r²SCANh", "program": "our DFT code", "values": {"formation energy": -1.895}, "volume_above_measured_percent": 0.5, "magnetic_order": "antiferromagnetic", "vCPU_hours": 3.3, "longest_run": "Our DFT code, r²SCANh single point (20 atoms, 16 k-points, spin-polarised): 4.3 min on 16 vCPUs (Intel Xeon)"}]}, "without_a_value": [{"methods": ["AM05 in VASP"], "why": "It ran, and gave no value of this that we count. Its report says: Elemental Cl couldn't be calculated in AM05, so there is no formation energy."}, {"methods": ["optB86b-vdW in VASP"], "why": "It ran, and gave no value of this that we count. Its report says: Elemental Fe couldn't be calculated in optB86b-vdW, so there is no formation energy."}, {"methods": ["SCAN in VASP"], "why": "Our set-up doesn't run it."}, {"methods": ["r²SCAN-L in VASP"], "why": "It gave no result. The electrons settled in another state when the bands were calculated."}, {"methods": ["OFR2 in VASP"], "why": "Our set-up doesn't run it."}]}